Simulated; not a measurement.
{"formula": "Na2CrH5", "space_group": "Pnma", "property": "a calculation that gave no result", "of": {"calculation": "magnetocrystalline anisotropy", "settings": {"functional": "r2SCAN", "self-consistent": false}}, "method": {"name": "magnetocrystalline anisotropy, for the crystal as relaxed in r²SCAN", "program": "dft"}, "notes": ["The remaining notes are on the crystal's structure and ground state.", "r²SCAN can choose the wrong magnetic order, or give one to a crystal that really has none."], "caution": "The crystal's structure or ground state is in some doubt; see the notes after the results.", "structure": {"cell": {"a": 6.665, "b": 5.01, "c": 10.171}, "sites": [["Na", "4c", 0.01, 0.25, 0.2251], ["Na", "4c", 0.3516, 0.25, 0.9182], ["Cr", "4c", 0.3367, 0.25, 0.5559], ["H", "4a", 0, 0, 0], ["H", "4c", 0.2185, 0.25, 0.4028], ["H", "4c", 0.455, 0.25, 0.7029], ["H", "8d", 0.1795, 0.0108, 0.6096]], "relaxed_in": "r²SCAN", "starting_structure": "a calculated one from the Alexandria database"}, "ground_state": {"method": "r²SCAN", "program": "dft", "energy_above_hull_meV_per_atom": 6, "magnetic_order": "antiferromagnetic"}, "notes_on_the_results": {"notes": ["The anisotropy is not settled, since the spins' response to spin–orbit coupling comes out unstable. An unstable response may be the method's fault, or the calculated collinear order may be no minimum.", "The remaining notes are on the crystal's structure and ground state.", "Without a U, the gap in r²SCAN of a compound with moments on an open d shell can be several times too narrow."]}, "run_times": {"this_calculation": ["r²SCAN single point with force-theorem magnetic anisotropy, stopped by an error, 3 runs (32 atoms, 32 k-points, spin-polarised): 66 to 95 s each on 16 vCPUs (Intel Xeon), summing to 3.9 min."]}}